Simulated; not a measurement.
{"formula": "K2Ni3F8", "space_group": "C2/m", "property": "phonon spectrum", "method": {"name": "harmonic phonons by finite displacements in r²SCAN+U", "program": "The DFT code for the forces and phonopy 4.13 for the interpolation, with our own scripts for the force constants and sums", "known_error": "In our tests of r²SCAN on magnetic insulators, mostly with a U, the highest optical frequency at Γ, without any longitudinal shift, was typically 1% from the measured one and at worst 35% (17 crystals), and the entropy, which lacks the spins' part, up to 22% too low (4)."}, "notes": ["The force constants are from frozen waves at 6 distinct wavevectors, on a superlattice that is at least 10 Å across.", "The LO–TO splitting is from Born charges and ε∞ found by perturbation theory with PBEsol+U, on the crystal as relaxed in PBEsol+U, with a U of 6.2 eV on Ni, so the longitudinal modes and the highest frequency are less sure than the rest.", "The optical frequencies at Γ are without the shift of the longitudinal modes.", "The sums over the modes are given whether or not the crystal survives to each temperature, and leave out anharmonicity, thermal expansion and the spins' part.", "An instability between the calculated wavevectors could be missed, as could a weak one to a uniform strain.", "The Debye temperature is that of a Debye spectrum with the same mean frequency, and can lie far from the usual one, which rests on the sound waves.", "The dispersion's lines are in the reciprocal axes of the conventional cell, and run from Γ up to the wave that doubles the primitive cell. A point with * is interpolated, which is least sure for the lowest branches, and can make a real mode imaginary. At ζ = 0 the longitudinal modes have their shift for that direction.", "Wavevectors q are in the reciprocal axes of the conventional cell.", "The remaining notes are on the crystal's structure and ground state.", "In our tests on five chlorides and bromides, the gap in r²SCAN with a U was up to 1.5 eV too narrow. We have tested no fluoride, whose gap may be several eV too narrow.", "r²SCAN+U can choose the wrong magnetic order, or give one to a crystal that really has none."], "caution": "The crystal's structure or ground state is in some doubt; see the notes after the results.", "structure": {"cell": {"a": 12.379, "b": 6.194, "c": 5.303, "beta": 108.67}, "sites": [["K", "4i", 0.2735, 0, 0.829], ["Ni", "2a", 0, 0, 0], ["Ni", "4h", 0, 0.2564, 0.5], ["F", "4i", 0.0895, 0, 0.4016], ["F", "4i", 0.4017, 0, 0.54], ["F", "8j", 0.0913, 0.2206, 0.8832]], "relaxed_in": "r²SCAN+U (U = 2.4 eV on Ni)", "starting_structure": "a calculated one from the Alexandria database"}, "values": {"has_imaginary_modes": false, "highest_frequency_cm-1": 481, "optical_frequencies_at_gamma_cm-1": [103, 107, 116, 132, 139, 142, 146, 155, 171, 175, 181, 192, 207, 211, 235, 240, 247, 263, 267, 276, 282, 286, 322, 329, 343, 348, 363, 386, 389, 392, 397, 399, 426, 430, 438, 442], "highest_longitudinal_frequency_at_gamma_cm-1": 481, "frequencies_at_zone_boundary_cm-1": {"q = (1, 0, 0)": [40, 50, 81, 90, 110, 116, 128, 137, 145, 148, 152, 167, 180, 186, 190, 206, 211, 232, 238, 247, 262, 264, 275, 281, 287, 322, 334, 343, 347, 359, 386, 390, 395, 399, 413, 428, 438, 451, 480], "q = (1/2, 1/2, 1/2)": [51, 81, 82, 100, 111, 120, 122, 130, 138, 143, 159, 160, 180, 185, 199, 203, 211, 223, 232, 241, 256, 268, 273, 289, 312, 336, 339, 342, 354, 362, 379, 384, 402, 409, 416, 430, 433, 450, 461], "q = (1/2, 1/2, 0)": [55, 60, 67, 94, 114, 118, 129, 135, 136, 156, 162, 163, 167, 187, 188, 221, 221, 224, 231, 231, 264, 272, 278, 280, 300, 321, 336, 338, 371, 375, 379, 388, 394, 411, 423, 433, 436, 444, 457], "q = (1, 0, 1/2)": [64, 68, 68, 99, 102, 109, 115, 137, 139, 146, 154, 162, 174, 178, 192, 199, 217, 227, 233, 255, 257, 260, 276, 287, 316, 320, 335, 340, 358, 362, 380, 393, 398, 413, 420, 424, 428, 455, 465], "q = (0, 0, 1/2)": [74, 79, 83, 91, 109, 114, 116, 135, 140, 153, 155, 160, 181, 182, 190, 196, 212, 215, 230, 250, 256, 260, 274, 289, 313, 320, 341, 349, 360, 368, 380, 388, 409, 411, 419, 423, 423, 455, 457]}, "dispersion_cm-1": {"(ζ, 0, 0)": {"ζ = 0": [0, 0, 0, 103, 107, 117, 132, 141, 142, 146, 155, 171, 181, 192, 192, 207, 219, 235, 243, 247, 263, 267, 276, 282, 285, 322, 329, 343, 348, 364, 386, 389, 392, 397, 412, 426, 438, 442, 481], "ζ = 1/2*": [22, 34, 61, 95, 113, 115, 122, 142, 143, 146, 155, 169, 182, 188, 195, 209, 211, 234, 240, 247, 263, 265, 275, 282, 286, 322, 331, 343, 348, 361, 386, 391, 392, 398, 413, 427, 438, 447, 480], "ζ = 1": [40, 50, 81, 90, 110, 116, 128, 137, 145, 148, 152, 167, 180, 186, 190, 206, 211, 232, 238, 247, 262, 264, 275, 281, 287, 322, 334, 343, 347, 359, 386, 390, 395, 399, 413, 428, 438, 451, 480]}, "(0, ζ, 0)": {"ζ = 0": [0, 0, 0, 103, 113, 116, 132, 139, 141, 146, 155, 171, 175, 189, 192, 210, 211, 235, 240, 247, 263, 267, 276, 282, 294, 322, 329, 348, 363, 378, 386, 389, 392, 399, 426, 430, 438, 442, 468], "ζ = 1/2*": [55, 61, 71, 98, 103, 111, 132, 134, 150, 154, 159, 161, 169, 184, 189, 221, 221, 224, 230, 232, 264, 272, 278, 279, 300, 321, 336, 337, 371, 375, 379, 388, 394, 412, 428, 429, 435, 440, 461], "ζ = 1": [40, 50, 81, 90, 110, 116, 128, 137, 145, 148, 152, 167, 180, 186, 190, 206, 211, 232, 238, 247, 262, 264, 275, 281, 287, 322, 334, 343, 347, 359, 386, 390, 395, 399, 413, 428, 438, 451, 480]}, "(0, 0, ζ)": {"ζ = 0": [0, 0, 0, 103, 107, 127, 132, 140, 141, 146, 155, 171, 176, 181, 192, 207, 211, 235, 242, 247, 263, 270, 282, 285, 286, 322, 329, 343, 348, 373, 389, 392, 396, 397, 426, 429, 438, 442, 475], "ζ = 1/4*": [40, 42, 75, 99, 114, 116, 123, 135, 140, 150, 156, 159, 177, 180, 192, 202, 212, 233, 238, 251, 254, 264, 278, 285, 301, 321, 341, 341, 356, 368, 384, 391, 399, 405, 423, 426, 437, 446, 467], "ζ = 1/2": [74, 79, 83, 91, 109, 114, 116, 135, 140, 153, 155, 160, 181, 182, 190, 196, 212, 215, 230, 250, 256, 260, 274, 289, 313, 320, 341, 349, 360, 368, 380, 388, 409, 411, 419, 423, 423, 455, 457]}}, "density_of_states": {"bin_width_cm-1": 25, "percent_of_modes": [0, 1, 4, 5, 7, 8, 7, 6, 6, 6, 7, 5, 3, 7, 5, 7, 6, 7, 3, 0]}, "mean_frequency_cm-1": 255, "mean_frequency_by_element_cm-1": {"K": 143, "Ni": 230, "F": 292}, "debye_temperature_of_the_mean_frequency_K": 489, "widest_gap_cm-1": 0, "zero_point_energy_meV_per_atom": 47.4, "vibrational_free_energy_meV_per_atom": {"50 K": 47, "100 K": 45, "200 K": 32, "298 K": 11, "600 K": -96, "1000 K": -295}, "vibrational_entropy_J_per_K_mol_atoms": {"50 K": 1.9, "100 K": 6.8, "200 K": 17.1, "298 K": 25.1, "600 K": 41.3, "1000 K": 53.7}, "isochoric_heat_capacity_J_per_K_mol_atoms": {"50 K": 4.1, "100 K": 10.7, "200 K": 18.6, "298 K": 21.6, "600 K": 24.0, "1000 K": 24.6}, "isochoric_specific_heat_at_298_K_J_per_g_K": 0.691, "mean_on_site_force_constant_N_per_m": {"K": 54, "Ni": 235, "F": 110}, "rms_displacement_along_one_axis_at_298_K_Å": {"K": 0.125, "Ni": 0.097, "F": 0.118}, "rms_displacement_along_one_axis_at_0_K_Å": {"K": 0.059, "Ni": 0.043, "F": 0.063}, "rms_displacement_by_axis_at_298_K_Å": {"K": {"a": 0.112, "b": 0.135, "c": 0.131}, "Ni": {"a": 0.104, "b": 0.095, "c": 0.091}, "F": {"a": 0.12, "b": 0.116, "c": 0.116}}}, "ground_state": {"method": "r²SCAN+U", "program": "dft", "energy_above_hull_meV_per_atom": 59, "magnetic_order": "ferromagnetic", "kind_of_order_is_decided_in_this_method": false}, "notes_on_the_results": {"notes": ["The zone's boundary is listed only where a wave doubles the cell. The softest mode there has 55% of its kinetic energy on Ni and 41% on F, and moves the atoms mostly along b.", "The spectrum has no gap wider than 6 cm⁻¹.", "The forces are those of its calculated ferromagnetic order at 0 K.", "The remaining notes are on the crystal's structure and ground state.", "The magnetic order is undecided, since the lowest states are too close to rank with confidence."]}, "run_times": {"this_property": ["r²SCAN+U single point, 106 runs (spin-polarised): from 8 s (13 atoms, 64 k-points) to 72 s (26 atoms, 32 k-points) on 16 vCPUs, summing to 47 min.", "PBEsol+U single point, 2 runs (13 atoms, spin-polarised): 12 s (48 k-points) and 49 s (192 k-points) on 4 vCPUs (Intel Xeon).", "PBEsol+U relaxation (13 atoms, 48 k-points, spin-polarised, 4 steps): 7 s on 16 vCPUs (AMD EPYC).", "PBEsol+U single point with band energies, 2 runs (13 atoms, 192 k-points, spin-polarised): 13 s (bands at 19 k-points) and 28 s (bands at 109 k-points) on 16 vCPUs.", "PBEsol+U DFPT permittivity and Born charges with their ground state (13 atoms, 48 k-points, further k-points of its own for the field's response, spin-polarised): 25 s on 16 vCPUs (AMD EPYC).", "phonopy, phonon spectrum and thermal properties from given force constants (13 atoms): 17 s on 4 vCPUs (Intel Xeon).", "phonopy, phonon density of states from given force constants (13 atoms): 8 s on 4 vCPUs (Intel Xeon).", "phonopy, phonon dispersion from given force constants (13 atoms): 2 s on 4 vCPUs (Intel Xeon).", "Together these used 13 vCPU-hours."]}}